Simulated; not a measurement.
{"formula": "CaGe2O5", "space_group": "Pbam", "property": "point defect", "of": {"defect": "Sb on Ge's site", "site": ["Ge", "4e", 0, 0, 0.2466]}, "method": {"name": "DD-RSH-CAM supercell at one k-point, with the atoms held where r²SCAN left them after a search in PBEsol, and corrected for its size", "program": "VASP 6.6.1, with our DFT code for the band gap and the permittivities, and pydefect 0.10.1 for the correction", "known_error": "Seventeen donors' levels were 0.19 eV from measured ones on average, but the six deeper than 0.1 eV were 0.4 off and the worst 1.7."}, "notes": ["Charges from +1 to −1 were calculated, in a supercell of 128 atoms whose images lie 11.4 Å apart. There, at one mean-value k-point, away from Γ, VASP relaxed eleven defect structures with PBEsol, and then, with r²SCAN, the best at each charge that the defect held. A relaxation stops, often at its first step in the second functional, once it is predicted to gain under 4 meV more in the first or 8 meV in the second, and that gain is counted. One that runs out of steps may have up to 50 meV left. The size correction (after Kumagai and Oba) uses a static permittivity of 9.2 to 10.8 by axis. Of two sites it is on the one that is lowest at a charge of +1, by 0.10 eV in PBEsol. Its other charges were started only there, and on another site its levels may differ.", "VASP then ran DD-RSH-CAM on four of the defect's structures and on the perfect cell, with the atoms held. Those are the states that were stable in r²SCAN or might become so, and the hybrid hasn't tested any other charge. The valence-band top is the perfect cell's highest level, moved by r²SCAN's step from its k-point to the true top, and the gap of 6.4 eV is DD-RSH-CAM's by our DFT code. DD-RSH-CAM's share of exact exchange falls from 100% at short range to 27% at long range, which is the inverse of the crystal's electronic permittivity, and is half way between at 0.3 Å.", "Only the nearest neighbours are listed, so longer bonds may be left out.", "In our tests on nine oxides of Zn, Cd or main-group metals, DD-RSH-CAM's gap was always wider than the measured one, by 0.7 eV on average. So this gap may be too wide, and levels may lie nearer one edge or both than is given.", "The remaining notes are on the crystal's structure and ground state.", "The measured crystal that matches it was made under high pressure, and may be only metastable at normal pressure.", "The gap in r²SCAN is typically 20 to 30% too narrow, by our tests."], "caution": "Some of these results are doubtful; see the notes after them.", "values": {"host_band_gap_eV": 6.44, "stable_charges": null, "transition_levels": [{"charges": "+1/-1", "above_valence_band_eV": null, "below_conduction_band_eV": null}]}, "structure": {"cell": {"a": 7.314, "b": 8.294, "c": 5.722}, "sites": [["Ca", "4g", 0.1352, 0.3337, 0], ["Ge", "4e", 0, 0, 0.2466], ["Ge", "4h", 0.1086, 0.6458, 0.5], ["O", "4f", 0, 0.5, 0.2918], ["O", "4g", 0.1573, 0.0552, 0], ["O", "4h", 0.1567, 0.0719, 0.5], ["O", "8i", 0.1057, 0.7926, 0.2602]], "relaxed_in": "r²SCAN", "starting_structure": "a measured one from the Crystallography Open Database"}, "ground_state": {"method": "r²SCAN", "program": "our DFT code", "energy_above_hull_meV_per_atom": 0, "magnetic_order": "none"}, "notes_on_the_results": {"notes": ["As the Fermi level rises through the gap, the defect's charge seems to go from +1 to −1. (+1/−1) isn't settled: at a charge of 0, the study in r²SCAN, with self-interaction taken out, traps its electron, and the hybrid binds it less than that study does, and by under 0.6 eV if at all, on a structure from that study. Whatever that state's energy, the charges +1 and −1 cross 5.91 eV above the valence-band top and 0.53 eV below the conduction-band bottom, so the donor level is at least that deep. The charge of −1 may not be stable at all, since the state at a charge of 0 may lie lower.", "Counting from the valence-band top, the study from r²SCAN's energies, in HSE06's gap of 4.9 eV, has (+1/0) at 4.26 eV. That puts (+1/0) 0.61 eV below HSE06's conduction-band bottom. That study's energy at a charge of 0 isn't plain r²SCAN's, whose self-interaction tends to spread a carrier. The trapped electron's energy is taken from its orbital, as calculated in the same structure without that carrier. Not all of that study's levels are settled.", "At a charge of +1, it has 6 O at 1.96 to 2.00 Å, where Ge had 6 O at 1.88 to 1.94 Å. At a charge of −1, it has 5 O at 2.04 to 2.25 Å, where Ge had 6 O at 1.88 to 1.94 Å (of which 1 O is now 2.57 Å away), and one O atom has moved 0.9 Å away from the defect's site.", "At a charge of −1, DD-RSH-CAM leaves a force of 1.0 eV/Å, net of any in the perfect cell, on an atom, so that state might gain up to some tenths of an eV by relaxing. With self-interaction taken out, the study in r²SCAN traps an electron 0.61 eV from the conduction-band bottom, at a charge of 0. Methods can differ by half an eV or more on such a carrier, even on one structure.", "These further numbers aren't settled. A state at a charge of 0 isn't counted, since a carrier is bound less than in r²SCAN with its self-interaction taken out. If it is counted, then by DD-RSH-CAM's own states, at +1, 0 and −1, the metastable (+1/0) lies 0.27 eV below the conduction-band bottom.", "No starting structure put a second electron into the first one's distortion, so a state with two may lie lower than any here, which would deepen its level or add one."]}, "run_times": {"this_property": ["Our DFT code, r²SCAN DFPT permittivity and Born charges with their ground state (32 atoms, 24 k-points, further k-points of its own for the field's response): 35 s on 16 vCPUs (AMD EPYC).", "Our DFT code, RPA@r²SCAN dielectric matrix at one q-point with its ground state (32 atoms, 2 k-points, 1,448 empty bands, 150 eV screening cutoff): 47 s on 16 vCPUs (AMD EPYC).", "Our DFT code, DD-RSH-CAM single point (32 atoms, 16 k-points): 86 s on 16 vCPUs (AMD EPYC).", "Our DFT code, DD-RSH-CAM's screened stand-in single point with band energies (32 atoms, 16 k-points, bands at 1 k-point): 89 s on 16 vCPUs (AMD EPYC).", "Our DFT code, r²SCAN single point (32 atoms, 24 k-points): 15 s on 4 vCPUs (AMD EPYC).", "Our DFT code, HSE06 single point with band energies (32 atoms, 16 k-points, bands at 1 k-point): 75 s on 16 vCPUs (AMD EPYC).", "Our DFT code, r²SCAN single point with band energies (32 atoms, 60 k-points, bands at 4 k-points): 20 s on 4 vCPUs (AMD EPYC).", "Our DFT code, r²SCAN DFPT Γ-point phonons, permittivity and Born charges with their ground state (32 atoms, 24 k-points, further k-points of its own for the field's response): 90 s on 16 vCPUs (AMD EPYC).", "pydefect, finite-size charge corrections, 18 runs: 2 to 3 s each on 4 vCPUs, summing to 46 s.", "Its runs, timed or not, include those on the perfect crystal, and the semilocal search for the defect's structures."]}}